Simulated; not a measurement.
{"material": "amorphous SiO₂/largely crystalline HfO₂ with an oxide layer of 75% Ag and 25% Sr", "family": "dipole layers between amorphous silica and largely crystalline hafnia", "design": {"dopant": "Ag", "codopant": "Sr", "share": 25}, "added_cations_1e14_per_cm2": {"Ag": 5.44, "Sr": 1.81}, "method": "Learned potentials made this structure. NEP89 quenched the two films, and PET-MAD relaxed them, and then, with every mass set to 25 u, melted the middle of the stack at 5000 K, held it at 3200 K for 4.5 ps, cooled it to 1400 K in 9 ps and then to 100 K, and relaxed it. r²SCAN at 500 eV (PAW, Γ point, dipole correction) then relaxed it for up to 12 steps, towards 0.12 eV/Å. Atoms tagged 0 stayed where the potentials put them, and those tagged 2 moved as one body. The undoped stacks' and crystalline oxides' values were calculated beforehand in the DFT code, with the same PAW files. A threshold shift is the vacuum step of a blank, which is the same stack with a layer of HfO₂, less this stack's.", "check_against_measurements": "This method missed its check: for six elements, differences between mean shifts were 0.32 V off, where 0.25 was allowed and predicting no change gives 0.44. That supports a large change's direction, and not its size. The other quantities are unchecked. No measured shift was compared for Ag. Measured with Sr alone, in other stacks: the most negative of five caps of unknown dose (Kirsch et al., Applied Physics Letters, 2008), whose shifts were 0.25 to 0.6 V in size (Sivasubramani et al., VLSI Symposium 2007).", "limits": "There is no silicon channel, gate metal or fixed charge, and the layer was put at the interface by hand. The potentials have no explicit long-range electrostatics. PET-MAD's energies favour large dipoles more than r²SCAN's do, so it probably exaggerates differences between layers. The slab's free faces can set its gap. The melt's height is fixed by an assumed volume for each oxide, which the added thickness mostly repeats.", "note": "This is one small glass. Its step scatters from glass to glass by 0.6 to 1.2 V, depending on the layer, so only the mean of many is a prediction. A state's shares are as the DFT code divides it among the atoms, and another division would give other shares.", "zero_of_the_shifts": "The blank only adds HfO₂ to HfO₂, which should shift nothing, yet its vacuum step lies 0.26 ± 0.05 V from that of the stack with no layer, for an unknown cause. So the zero of these shifts is unsure by about that much, and those from the blank were mostly more negative than the measured ones.", "threshold_shift_of_all_cells_V": {"mean": -1.051, "standard_error": 0.075, "cells": 123, "mean_from_the_stack_with_no_layer": -0.787}, "r2SCAN": {"vacuum_step_hafnia_less_silica_eV": -0.582, "slab_gap_eV": 2.644, "highest_filled_state_shares": {"Si": 0.0, "O": 0.45, "Hf": 0.04, "Ag": 0.51, "Sr": 0.0}, "lowest_empty_state_shares": {"Si": 0.03, "O": 0.46, "Hf": 0.09, "Ag": 0.42, "Sr": 0.01}, "threshold_shift_V": -1.51, "largest_force_left_eV_per_angstrom": 0.316, "dopants": {"Ag": {"effective_coordination_number": 2.85, "oxygen_bond_angstrom": 2.265, "share_of_its_oxygens_on_Si": 0.44, "share_of_its_oxygens_on_Hf": 0.67}, "Sr": {"effective_coordination_number": 5.21, "oxygen_bond_angstrom": 2.501, "share_of_its_oxygens_on_Si": 0.38, "share_of_its_oxygens_on_Hf": 0.77}}, "Si_O_Si_bridges": 43, "oxygens_on_one_Si": 10, "O_O_bonds": 0}, "structure_from_the_learned_potentials": {"cell_angstrom": [10.5, 10.5, 29.0], "elements": "Si O Si Si Si O O O O Si O O Si O O O O O Si O O Si O O Si Si O Si O Si O O O O Si O O Si O Si O O O Si Si O Si Si Si O Si O O O Si O O O O O O O O Si O O O O O Si O O O Hf Hf Hf Hf Hf Hf O Hf O Hf O O O O O Hf Hf O O O O Hf O O O Hf O O O O O Hf O O O O Hf Hf Hf Hf O O O O O O O O Hf O Hf O O O Hf O O O O Hf O O O O Hf O Hf O O Hf O Ag O Ag Ag O Ag O Sr Sr Ag O Ag O", "tags": "1111011000111011111000110010011000100100011110010011110001100100001101111212212111112121222112222111121212112122121122111121122111221122222212221111111111111", "positions_angstrom": [[8.382, 9.045, 12.048], [9.412, 10.313, 11.9], [4.67, 4.833, 12.19], [2.124, 6.909, 9.479], [8.864, 7.868, 6.54], [10.158, 2.394, 12.323], [1.122, 5.638, 9.437], [5.533, 2.681, 6.877], [7.373, 4.471, 6.237], [2.384, 2.802, 9.092], [2.502, 0.462, 12.302], [9.35, 4.532, 10.456], [3.316, 5.455, 16.342], [10.433, 10.126, 8.768], [4.995, 1.078, 12.091], [9.028, 1.434, 9.957], [8.12, 8.338, 10.617], [3.249, 1.844, 10.087], [7.361, 7.655, 9.374], [9.747, 3.645, 5.588], [7.304, 3.575, 8.681], [9.928, 2.061, 5.968], [6.086, 4.932, 13.027], [9.097, 7.974, 12.971], [4.35, 5.27, 8.997], [6.373, 3.944, 7.387], [4.062, 9.877, 10.34], [0.784, 9.171, 7.756], [3.167, 4.187, 8.878], [1.953, 6.347, 12.306], [1.999, 7.402, 11.03], [6.188, 0.344, 5.858], [8.029, 0.079, 7.704], [1.421, 7.861, 8.441], [0.484, 4.536, 10.429], [2.064, 2.247, 7.629], [4.922, 0.519, 8.211], [6.491, 0.596, 11.797], [10.311, 8.581, 6.619], [8.949, 4.845, 6.37], [3.718, 6.763, 9.076], [1.107, 7.095, 13.415], [6.982, 9.723, 12.593], [8.362, 4.75, 9.178], [5.377, 9.97, 9.381], [1.906, 10.106, 7.072], [2.13, 1.106, 6.496], [9.159, 1.432, 11.583], [5.07, 1.144, 6.711], [5.334, 5.141, 7.728], [3.629, 0.712, 11.221], [3.493, 5.956, 12.558], [6.546, 0.236, 10.213], [7.403, 6.028, 9.566], [7.746, 10.481, 6.098], [3.649, 1.097, 5.912], [9.071, 6.394, 5.864], [4.9, 4.933, 10.551], [3.525, 5.897, 17.92], [9.815, 1.931, 7.597], [0.899, 1.515, 5.497], [4.749, 5.155, 15.579], [9.45, 4.824, 7.927], [9.256, 0.728, 8.536], [8.181, 7.773, 8.024], [7.981, 8.925, 5.658], [4.13, 3.505, 13.004], [7.61, 1.727, 12.124], [8.751, 1.072, 5.381], [10.195, 7.55, 14.146], [5.953, 8.457, 9.11], [1.02, 3.113, 9.914], [2.983, 8.966, 18.528], [6.966, 9.17, 23.19], [6.952, 0.228, 16.243], [8.716, 6.586, 22.091], [5.213, 1.334, 22.089], [1.984, 7.301, 18.012], [5.214, 6.584, 22.092], [7.263, 6.681, 17.812], [6.962, 5.35, 19.351], [1.183, 3.759, 18.797], [1.426, 2.623, 17.101], [0.085, 8.893, 14.928], [1.712, 10.465, 23.56], [8.79, 6.481, 19.948], [10.469, 5.178, 21.612], [8.784, 4.179, 18.617], [10.465, 9.173, 23.191], [1.714, 6.584, 22.096], [10.461, 10.427, 21.607], [1.619, 6.438, 19.872], [2.626, 3.975, 16.241], [3.462, 10.422, 21.605], [10.465, 3.921, 23.193], [6.966, 2.447, 21.801], [1.712, 2.771, 23.616], [5.35, 6.344, 20.03], [8.873, 7.832, 18.079], [1.38, 0.985, 15.776], [10.292, 3.426, 16.132], [8.716, 8.022, 23.618], [1.608, 0.83, 19.986], [5.214, 10.463, 23.562], [6.991, 0.226, 19.446], [10.466, 7.703, 21.801], [10.202, 1.387, 17.832], [2.341, 6.722, 16.036], [8.712, 10.464, 23.566], [3.392, 0.22, 19.324], [8.716, 1.335, 22.09], [3.465, 9.17, 23.189], [10.248, 10.379, 16.17], [1.714, 8.024, 23.619], [8.682, 1.264, 20.022], [7.36, 1.432, 17.776], [6.966, 10.42, 21.605], [3.464, 7.697, 21.804], [5.182, 1.025, 19.975], [8.517, 9.3, 19.412], [3.113, 1.671, 18.016], [8.636, 2.929, 17.055], [10.464, 2.455, 21.798], [5.613, 3.666, 14.591], [8.311, 9.186, 16.575], [6.965, 7.697, 21.802], [8.711, 5.213, 23.562], [10.255, 0.122, 19.445], [5.934, 9.915, 17.844], [9.511, 6.307, 14.852], [5.214, 2.771, 23.615], [3.461, 5.17, 21.609], [10.461, 5.194, 19.43], [8.682, 1.079, 15.585], [6.962, 5.171, 21.607], [3.464, 2.448, 21.802], [5.212, 5.212, 23.565], [3.463, 3.919, 23.192], [8.716, 2.772, 23.618], [1.712, 1.336, 22.087], [10.497, 6.582, 17.884], [5.215, 8.022, 23.616], [6.965, 3.919, 23.19], [1.714, 5.214, 23.572], [3.392, 1.021, 14.887], [0.206, 9.248, 17.932], [1.045, 9.482, 11.636], [1.939, 2.62, 12.911], [7.458, 3.71, 15.501], [7.392, 6.221, 15.636], [5.934, 3.896, 18.66], [9.45, 4.087, 13.942], [3.635, 4.156, 19.509], [5.054, 2.513, 17.239], [5.613, 1.541, 15.175], [5.28, 8.058, 18.775], [1.05, 4.993, 11.912]]}, "structure_after_r2SCAN": {"cell_angstrom": [10.5, 10.5, 29.0], "elements": "Si O Si Si Si O O O O Si O O Si O O O O O Si O O Si O O Si Si O Si O Si O O O O Si O O Si O Si O O O Si Si O Si Si Si O Si O O O Si O O O O O O O O Si O O O O O Si O O O Hf Hf Hf Hf Hf Hf O Hf O Hf O O O O O Hf Hf O O O O Hf O O O Hf O O O O O Hf O O O O Hf Hf Hf Hf O O O O O O O O Hf O Hf O O O Hf O O O O Hf O O O O Hf O Hf O O Hf O Ag O Ag Ag O Ag O Sr Sr Ag O Ag O", "tags": "1111011000111011111000110010011000100100011110010011110001100100001101111212212111112121222112222111121212112122121122111121122111221122222212221111111111111", "positions_angstrom": [[8.286, 9.0, 12.026], [9.365, 10.228, 11.952], [4.49, 4.824, 12.149], [2.12, 6.925, 9.485], [8.864, 7.868, 6.54], [10.056, 2.331, 12.336], [1.115, 5.648, 9.405], [5.533, 2.681, 6.877], [7.373, 4.471, 6.237], [2.384, 2.802, 9.092], [2.395, 0.55, 12.239], [9.332, 4.524, 10.448], [2.454, 5.258, 16.155], [10.433, 10.126, 8.768], [4.942, 1.092, 12.061], [8.993, 1.388, 9.967], [8.044, 8.364, 10.566], [3.245, 1.837, 10.057], [7.311, 7.657, 9.337], [9.747, 3.645, 5.588], [7.304, 3.575, 8.681], [9.928, 2.061, 5.968], [5.814, 4.748, 13.118], [8.868, 7.834, 12.916], [4.35, 5.27, 8.997], [6.373, 3.944, 7.387], [4.015, 9.874, 10.338], [0.784, 9.171, 7.756], [3.167, 4.187, 8.878], [1.862, 6.384, 12.239], [1.959, 7.446, 11.005], [6.188, 0.344, 5.858], [8.029, 0.079, 7.704], [1.421, 7.861, 8.441], [0.473, 4.548, 10.395], [2.064, 2.247, 7.629], [4.922, 0.519, 8.211], [6.424, 0.568, 11.778], [10.311, 8.581, 6.619], [8.949, 4.845, 6.37], [3.718, 6.763, 9.076], [0.906, 7.142, 13.294], [6.882, 9.688, 12.571], [8.354, 4.758, 9.17], [5.327, 9.955, 9.376], [1.906, 10.106, 7.072], [2.13, 1.106, 6.496], [9.123, 1.319, 11.582], [5.07, 1.144, 6.711], [5.334, 5.141, 7.728], [3.567, 0.718, 11.202], [3.409, 6.024, 12.552], [6.504, 0.211, 10.202], [7.377, 6.028, 9.547], [7.746, 10.481, 6.098], [3.649, 1.097, 5.912], [9.071, 6.394, 5.864], [4.882, 4.958, 10.556], [2.552, 5.684, 17.74], [9.815, 1.931, 7.597], [0.899, 1.515, 5.497], [3.906, 4.95, 15.455], [9.45, 4.824, 7.927], [9.256, 0.728, 8.536], [8.181, 7.773, 8.024], [7.981, 8.925, 5.658], [3.764, 3.487, 12.78], [7.568, 1.681, 12.11], [8.751, 1.072, 5.381], [9.921, 7.253, 14.054], [5.904, 8.452, 9.052], [1.006, 3.118, 9.891], [2.081, 8.807, 18.255], [6.019, 9.041, 22.942], [6.177, 0.011, 15.971], [7.769, 6.457, 21.843], [4.267, 1.205, 21.841], [1.054, 7.154, 17.754], [4.267, 6.455, 21.844], [6.423, 6.466, 17.493], [6.037, 5.21, 19.098], [0.258, 3.594, 18.532], [0.566, 2.448, 16.84], [-0.399, 8.515, 15.041], [0.766, 10.336, 23.312], [7.868, 6.358, 19.698], [9.522, 5.048, 21.364], [7.88, 4.022, 18.445], [9.518, 9.044, 22.943], [0.767, 6.455, 21.848], [9.514, 10.298, 21.359], [0.668, 6.322, 19.632], [1.735, 3.799, 15.968], [2.516, 10.293, 21.357], [9.518, 3.792, 22.945], [6.019, 2.318, 21.553], [0.765, 2.642, 23.368], [4.438, 6.231, 19.764], [7.988, 7.658, 17.913], [0.555, 0.749, 15.566], [9.438, 3.202, 15.896], [7.769, 7.893, 23.37], [0.678, 0.692, 19.751], [4.267, 10.334, 23.314], [6.065, 0.075, 19.189], [9.519, 7.574, 21.553], [9.35, 1.164, 17.592], [1.517, 6.547, 15.806], [7.766, 10.334, 23.318], [2.449, 0.039, 19.11], [7.769, 1.206, 21.842], [2.518, 9.041, 22.941], [9.44, 10.135, 16.012], [0.768, 7.895, 23.371], [7.751, 1.135, 19.768], [6.531, 1.219, 17.504], [6.02, 10.291, 21.357], [2.517, 7.568, 21.556], [4.246, 0.861, 19.715], [7.584, 9.167, 19.194], [2.214, 1.494, 17.799], [7.85, 2.72, 16.932], [9.517, 2.326, 21.55], [4.896, 3.496, 14.562], [7.541, 8.974, 16.331], [6.019, 7.568, 21.554], [7.765, 5.084, 23.314], [9.325, -0.038, 19.254], [5.106, 9.716, 17.555], [9.286, 5.862, 14.461], [4.268, 2.642, 23.367], [2.514, 5.041, 21.361], [9.56, 5.036, 19.197], [7.907, 0.825, 15.323], [6.015, 5.042, 21.359], [2.517, 2.319, 21.554], [4.266, 5.083, 23.317], [2.516, 3.79, 22.944], [7.769, 2.642, 23.37], [0.765, 1.207, 21.839], [9.582, 6.387, 17.62], [4.268, 7.893, 23.368], [6.018, 3.79, 22.942], [0.768, 5.085, 23.324], [2.656, 0.797, 14.912], [-0.673, 9.037, 17.826], [1.215, 9.512, 13.117], [1.647, 2.705, 13.026], [6.699, 3.527, 15.468], [7.406, 5.973, 15.586], [5.014, 3.727, 18.488], [8.523, 3.736, 13.648], [2.709, 3.947, 19.305], [4.218, 2.289, 17.115], [4.844, 1.38, 15.017], [4.427, 7.921, 18.504], [1.041, 5.002, 11.86]]}, "run_times": ["melt and quench of 2 cells with the learned potential PET-MAD, 64 runs (157 atoms): 2,708 to 5,599 s each on 4 vCPUs (AMD EPYC, Intel Xeon).", "r²SCAN relaxation, 125 runs (157 atoms): 108 to 845 s each on 16 vCPUs (AMD EPYC, Intel Xeon).", "HSE06 single point, 4 runs (157 atoms): 424 to 968 s each on 16 vCPUs (AMD EPYC, Intel Xeon)."]}